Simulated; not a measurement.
{"formula": "ZrS2", "space_group": "P6_3mc", "property": "Bader charges", "method": {"name": "r²SCAN+rVV10, with Bader's analysis of the density", "program": "our DFT code", "known_error": "In our tests on over 100 crystals, our DFT code's and VASP's mean charges of an element differed by 0.01 e in the median, and by about 0.3 e at most, in perchlorates, where our DFT code's match a calculation with all the electrons."}, "notes": ["A Bader charge is not an oxidation state: in a salt it's usually smaller, and in an alloy it also counts how the atoms share the space.", "Our own script averages the atoms' charges, and gives any maximum of the density on a bond between two like atoms of a non-metal or metalloid to those atoms.", "The remaining notes are on the crystal's structure and ground state.", "The gap in r²SCAN+rVV10 is typically 20 to 30% too narrow, by our tests."], "values": {"mean_charges_e": {"Zr": 2.19, "S": -1.1}, "mean_basin_volumes_Å3": {"Zr": 12.3, "S": 28.6}}, "structure": {"cell": {"a": 3.677, "c": 11.854}, "sites": [["Zr", "2b", "1/3", "2/3", 0], ["S", "2a", 0, 0, 0.1216], ["S", "2b", "1/3", "2/3", 0.3785]], "relaxed_in": "r²SCAN+rVV10", "starting_structure": "a calculated one from the Open Quantum Materials Database"}, "ground_state": {"method": "r²SCAN+rVV10", "program": "our DFT code", "energy_above_hull_meV_per_atom": 0, "magnetic_order": "none"}, "run_times": {"this_property": ["Our DFT code, r²SCAN+rVV10 single point with Bader charges (6 atoms, 400 k-points): 11 s on 4 vCPUs (AMD EPYC)."]}}